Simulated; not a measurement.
{"formula": "KB3H8", "space_group": "Cmcm", "property": "elastic stiffness", "method": {"name": "r²SCAN, from the stresses under small strains with the atoms relaxed, at 0 K", "program": "dft", "known_error": "In our tests of r²SCAN on semiconductors and insulators without moments, the bulk modulus was typically 6% from the measured one (167 crystals), and the shear modulus 4%, mostly too high (57)."}, "notes": ["The remaining notes are on the crystal's structure and ground state.", "The gap in r²SCAN is typically 20 to 30% too narrow, by our tests."], "caution": "Some of these results are doubtful; see the notes after them.", "structure": {"cell": {"a": 7.243, "b": 7.974, "c": 8.046}, "sites": [["K", "4c", 0, 0.1657, 0.25], ["B", "4c", 0, 0.5912, 0.25], ["B", "8f", 0, 0.2172, 0.6383], ["H", "8f", 0, 0.3612, 0.5738], ["H", "8g", 0.1397, 0.5097, 0.25], ["H", "16h", 0.1408, 0.1552, 0.5872]], "relaxed_in": "r²SCAN", "starting_structure": "a measured one from the Crystallography Open Database"}, "values": {"bulk_modulus_GPa": null, "shear_modulus_GPa": null, "young_modulus_GPa": null, "poisson_ratio": null, "elastically_stable": null, "elastic_constants_GPa": null, "density_g_per_cm3": 1.14}, "ground_state": {"method": "r²SCAN", "program": "dft", "energy_above_hull_meV_per_atom": 56, "magnetic_order": "none"}, "notes_on_the_results": {"notes": ["A strain of about 1% moves atoms by up to 0.36 Å, too far for the stresses to be taken as linear in it, so there are no reliable elastic constants. The crystal is very soft along that motion, or unstable. Atoms of the site K move furthest, one of them roughly along a, under the strain ε₃ = +1%, ε₆ = −1.5% (x along a and y in the plane of a and b).", "A linear fit to the stresses all the same gives, in GPa, C₁₁ = 14.9, C₁₂ = 8.7, C₁₃ = 7.5, C₂₂ = 29.4, C₂₃ = 6.0, C₃₃ = 33.0, C₄₄ = 8.3, C₅₅ = 2.1, C₆₆ = −19.4 (atoms relaxed under strains of about 1%, x along a and y in the plane of a and b). By those the crystal would be mechanically unstable, but such a fit can't show that it is. These numbers may be far off, and don't count as results.", "The remaining notes are on the crystal's structure and ground state.", "Its volume ends 6% smaller than in the measured structure from which it began, which is beyond the usual error."]}, "run_times": {"this_property": ["r²SCAN relaxation in a fixed cell for the elastic constants, 6 runs (24 atoms, 96 k-points): from 10 s (6 steps) to 17 s (9 steps) on 16 vCPUs (AMD EPYC), summing to 79 s."]}}